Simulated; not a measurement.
{"formula": "ZrTiC", "space_group": "C2/m", "property": "optical response and colour of a metal", "method": {"name": "r²SCAN", "program": "dft", "known_error": "In our tests on 21 metals, its reflectance near 633 nm missed the measured one by 4 percentage points in the median, but by 19 to 28 in copper, TiN and AuAl₂, and in an earlier test by 38 in VN."}, "notes": ["The spectrum is that of independent particles, without local fields or spin–orbit coupling. The free electrons' damping isn't calculated, but taken as 0.1 eV. The transitions between bands are smeared by 0.1 eV, and their lifetimes, which would smooth peaks and dips, are left out.", "A reflectance is a flat surface's at normal incidence, and the colour is that of its mirror reflection in daylight. They and ε are means over polarisations. The film is free-standing and has that mean ε, and the sunlight is AM1.5G. The sphere is far smaller than the wavelength, and a value for a range is a mean over photon energy. The dip is the lowest clear local minimum from 390 to 750 nm, and its place is only rough.", "The lowest plasmon is taken as the first energy at which ε₁ rises through zero with an ε₂ under 2, or under 5 if that zero is sharp. The strongest peak of energy loss can lie far higher. Over 8 eV ε₁ often grazes zero, so the plasmon can be many eV wide, and another zero could have counted. Its energy hasn't been tested against measurement."], "structure": {"cell": {"a": 10.421, "b": 3.22, "c": 5.555, "beta": 101.15}, "sites": [["Zr", "4i", 0.1264, 0, 0.3657], ["Ti", "4i", 0.3596, 0, 0.1176], ["C", "4i", 0.2445, 0, 0.7587]], "relaxed_in": "r²SCAN", "starting_structure": "a calculated one from the Alexandria database"}, "values": {"unscreened_plasma_energy_of_free_electrons_eV": 3.35, "least_unscreened_plasma_energy_over_polarisations_eV": 2.51, "polarisation_of_plasmon_and_onset": "in the direction in which the crystal conducts best", "lowest_plasmon_eV": 17.06, "interband_onset_eV": null, "reflectance_percent": {"450 nm": 37, "550 nm": 42, "633 nm": 46, "650 nm": 48}, "permittivity_at_633_nm": {"ε1": 0.06, "ε2": 13}, "dip_in_reflectance": {"wavelength_nm": 420, "reflectance_percent": 37}, "interband_ε2": {"0.5 eV": 45, "0.75 eV": 36, "1 eV": 26, "1.25 eV": 26, "1.5 eV": 22, "2 eV": 13, "3 eV": 10, "5 eV": 10}, "colour_CIELAB": {"L*": 71, "a*": 2, "b*": 5, "C*": 6}, "sunlight_absorbed_by_an_opaque_piece_percent": 49, "daylight_through_a_10_nm_film_percent": 36, "width_of_hyperbolic_range_eV": 0.0, "absorption_of_a_small_sphere_in_water_um2_per_um3": {"400 to 700 nm": 18, "700 to 1350 nm": 6.6}, "mean_interband_ε2_from_800_to_2500_nm": 30}, "ground_state": {"method": "r²SCAN", "program": "dft", "energy_above_hull_meV_per_atom": 49, "magnetic_order": "none"}, "notes_on_the_results": {"notes": ["The free electrons' plasma energy is 3.35 eV (3.8 along c, 3.6 along b and 2.5 perpendicular to the bc plane). The plasmon is given for light polarised in the direction in which the crystal conducts best. That polarisation's ε₁ first rises through zero at 1.94 eV, but with an ε₂ of 12 that is too damped to count as a plasmon. The lowest zero that is sharp, or has little loss, is the plasmon at 17.06 eV.", "Up to 8 eV, the mean ε₂ of the transitions between bands has a local peak of 13 at 3.6 eV. For light polarised in the direction in which the crystal conducts best, the ε₂ of the transitions between bands is already over 1 at 0.3 eV, the lowest energy that is looked at, so no onset is given. A clear window, in which it stays under 1 just above the plasmon, is looked for only where the plasmon lies under 5 eV.", "At 633 nm, by axis, ε is −0.78 + 16i nearly perpendicular to the bc plane, 0.15 + 12i at 4° from c and 0.81 + 12i along b. Depending on the polarisation, the reflectance runs from 44 to 51%, a contrast of 7 points.", "The absorption of a small sphere of it in water has no strong, clear peak between 0.5 and 5 eV, but rises to 44 μm² per μm³ by 5 eV. The sphere's plasmon needs ε₁ near −3.5 and a small ε₂.", "From 4.92 eV to 5.96 eV, ε₁ is negative for one polarisation and positive for another, and that is the widest of several such stretches. But to count as hyperbolic it has to be larger in size than ε₂ in both, and no such range is 0.05 eV wide. Within that stretch it comes nearest at 5.72 eV, where ε is −1.2 + 8.6i at 15° from a and 2.5 + 9.2i along b."]}, "run_times": {"this_property": ["r²SCAN single point with independent-particle optics (6 atoms, 756 k-points, 49 empty bands): 24 min on 4 vCPUs (AMD EPYC)."]}}